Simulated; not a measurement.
{"formula": "SrAg(HF2)F4", "space_group": "P-1", "property": "refractive index and optical absorption", "method": {"name": "r²SCAN by independent particles, moved to HSE06's gap, without excitons, local fields, phonons or spin–orbit coupling", "program": "dft", "known_error": "In our tests on 54 crystals with direct gaps over 1.2 eV, it missed the refractive index measured below the gap by 3% on average, while Abbe numbers were about a quarter too high, and absorption near the edge was often only half the measured."}, "notes": ["If this gap lies between the filled and the empty d levels of Ag, excitations within that shell can absorb light far below it.", "The onsets share the error of HSE06's gap. In our one test on a compound with trivalent Cu, Ag or Au, the mixed-valent AgO, HSE06's gap was a few tenths of an eV narrower than the measured one, though it often overstates other metals' gaps between d levels.", "Coordinates of k are in the reciprocal axes of the conventional cell.", "The remaining notes are on the crystal's structure and ground state.", "In our tests on oxides and fluorides of Cu or Ag that is beyond divalent, the gap in r²SCAN was typically 45 to 65% narrower than HSE06's, which may itself be too wide."], "values": {"refractive_index_at_long_wavelengths": 1.62, "electronic_permittivity": 2.64, "refractive_index_at_589_nm": 1.66, "refractive_index_at_589_nm_by_polarisation": {"at 34° from c": 1.43, "at 44° from b": 1.73, "at 50° from b": 1.78}, "birefringence_at_long_wavelengths": 0.311, "birefringence_at_589_nm": 0.354, "abbe_number": 25, "onset_of_direct_absorption_at_1_per_μm_eV": 4.05, "onset_above_band_gap_eV": 0.11, "onset_of_direct_absorption_at_10_per_μm_eV": 4.87, "direct_absorption_at_589_nm_per_μm": 0, "efficiency_of_an_ideal_solar_cell_0.5_μm_thick_by_direct_absorption_percent": 0.0}, "structure": {"cell": {"a": 4.282, "b": 4.971, "c": 6.055, "alpha": 83.41, "beta": 69.72, "gamma": 89.66}, "sites": [["Ag", "1a", 0, 0, 0], ["Sr", "1h", 0.5, 0.5, 0.5], ["H", "1b", 0, 0, 0.5], ["F", "2i", 0.0187, 0.784, 0.449], ["F", "2i", 0.2587, 0.3312, 0.936], ["F", "2i", 0.3691, 0.8788, 0.7498]], "relaxed_in": "r²SCAN", "starting_structure": "a calculated one from the Alexandria database"}, "ground_state": {"method": "r²SCAN", "program": "dft", "energy_above_hull_meV_per_atom": 12, "magnetic_order": "none"}, "notes_on_the_results": {"notes": ["Every transition is moved up by 1.68 eV, which makes the least direct gap 3.95 eV, as in HSE06. That is also its band gap, to within 0.02 eV.", "The transition across r²SCAN's least direct gap, at the zone-boundary point k = (0.5, −0.5, 0), is forbidden or nearly so: its Kane energy 2|p|²/m is under 0.01 eV. The first transition at that point whose mean Kane energy is 1 eV or more lies 1.95 eV higher.", "Some polarisation reaches 1 per μm at 4.03 eV, and at 4.26 eV all of them do, a spread of 0.23 eV. The first polarisation lies at 50° from a and the last at 24° from a, 73° apart.", "Up to 11 eV, the mean ε₂, smoothed by 0.1 eV, has peaks of 0.57 at 4.4 eV, 2.7 at 5.4 eV and 4.9 at 6.7 eV.", "In hindsight, the test on AgO probably shows no error of HSE06's.", "The remaining notes are on the crystal's structure and ground state.", "The crystal's relaxation began in space group P1 with 9 atoms in the primitive cell, and ended within 0.03 Å of the higher symmetry of space group P-1."]}, "run_times": {"this_property": ["HSE06 single point with band energies (9 atoms, 96 k-points, bands at 3 k-points): 24 s on 16 vCPUs (Intel Xeon).", "r²SCAN single point with independent-particle optics (9 atoms, 144 k-points, 72-point k-mesh for the optics, 68 bands, k·p interpolation between the k-points): 56 s on 4 vCPUs (Intel Xeon).", "r²SCAN single point with independent-particle optics (9 atoms, 144 k-points, 1 k-point for the optics, 19 empty bands): 33 s on 4 vCPUs (Intel Xeon).", "Together these used 12 vCPU-minutes."]}}